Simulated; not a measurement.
{"formula": "Tl2PtI4Br2", "space_group": "C2/m", "property": "orbital make-up of the electronic states", "method": {"name": "r²SCAN+rVV10, with Löwdin's projections of the states", "program": "our DFT code", "known_error": "In our tests on 61 crystals, our DFT code and VASP agreed within 0.05 eV on a centre and 1 point on a share nine times in ten, but another choice of orbitals often changes a share by 10 to 60% of itself, and typically moves a centre by 0.1 eV, or by 0.3 for an early metal's d and 0.7 for a metal's p."}, "notes": ["Our DFT code projects the states on free atoms' orbitals, made orthogonal by Löwdin's method, and our own script averages over energy, so counts and shares are approximate.", "A shell's centre is the mean energy of the middle 80% of its filled states, over all its element's atoms, and its marks are the means around their 10% and 90% points. Its count includes its share of the bonds, so a formally empty shell has one too.", "The shares of the highest filled and the lowest empty state are means over any states that are degenerate with them. Those within 0.3 eV can differ, since a flatter band nearby can outweigh that state.", "The rest of the states lies in shells that aren't named, such as most elements' outer s, or in no orbital, as between the atoms. Most metals' empty p shells aren't projected on, so their neighbours' counts and shares take in part of that weight.", "These states are calculated without spin–orbit coupling, which would split Br 4p, I 5p, Pt 5d and Tl 6p."], "caution": "The crystal's structure or ground state is in some doubt; see the notes after the results.", "values": {"filled_shells": {"Tl 6s": {"electrons_per_atom": 2.0, "centre_eV": -3.99, "lower_mark_eV": -5.2, "upper_mark_eV": -0.9}, "Tl 6p": {"electrons_per_atom": 0.9, "centre_eV": null, "lower_mark_eV": null, "upper_mark_eV": -0.9}, "Pt 5d": {"electrons_per_atom": 8.5, "centre_eV": -3.72, "lower_mark_eV": -5.0, "upper_mark_eV": -1.1}, "I 5p": {"electrons_per_atom": 5.1, "centre_eV": -1.73, "lower_mark_eV": -4.5, "upper_mark_eV": -0.4}, "Br 4p": {"electrons_per_atom": 5.3, "centre_eV": -2.28, "lower_mark_eV": -4.9, "upper_mark_eV": -0.6}}, "shares_within_0.3_eV_of_the_valence_band_top_percent": {"I 5p": 92, "Br 4p": 5, "Pt 5d": 1, "Tl 6s": 1, "the rest": 1}, "shares_within_0.3_eV_of_the_conduction_band_bottom_percent": {"I 5p": 39, "Pt 5d": 34, "Br 4p": 19, "Tl 6p": 1, "the rest": 7}, "shares_of_the_highest_filled_state_percent": {"I 5p": 99}, "shares_of_the_lowest_empty_state_percent": {"Pt 5d": 37, "Br 4p": 29, "I 5p": 25, "Tl 6p": 1, "the rest": 7}}, "structure": {"cell": {"a": 12.564, "b": 7.727, "c": 7.955, "beta": 128.16}, "sites": [["Tl", "4i", 0.2494, 0, 0.7154], ["Pt", "2a", 0, 0, 0], ["I", "8j", 0.0309, 0.2434, 0.7937], ["Br", "4i", 0.2483, 0, 0.2939]], "relaxed_in": "r²SCAN+rVV10", "starting_structure": "a calculated one from the Alexandria database"}, "ground_state": {"method": "r²SCAN+rVV10", "program": "our DFT code", "energy_above_hull_meV_per_atom": 6, "magnetic_order": "none"}, "notes_on_the_results": {"notes": ["Part of Tl 6p lies far down, among the s bands, which pull its lower mark down to −12.9 eV, and can pull its centre too, which comes out at −3.85 eV, so neither is given as a value.", "Energies are from the valence-band top, and states are counted down to −12 eV, or −17 for Tl 6s, Tl 6p, I 5p and Br 4p. A shell may have gaps between its marks, so its centre is a mean and needn't be a level. Weight in a distant band can pull a mark far out, and the centre too.", "The remaining notes are on the crystal's structure and ground state.", "In our tests on compounds of Rh, Ir, Pd, Pt or Au with oxygen or a halogen, so narrow a gap in r²SCAN+rVV10 was typically 45 to 65% narrower than HSE06's, which may itself be too wide."]}, "run_times": {"this_property": ["Our DFT code, r²SCAN+rVV10 single point with density of states (9 atoms, 6×6×6 k-mesh, 10×10×10 k-mesh for the density of states): 85 s on 16 vCPUs (Intel Xeon)."]}}